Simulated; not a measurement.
{"formula": "HfFeSi2", "space_group": "Immm", "property": "core-level shift in X-ray photoemission", "of": {"line": "Fe 2p", "reference": "LaFePO, in space group 129"}, "method": {"name": "r²SCAN without spin–orbit coupling, with a core electron lifted to the Fermi level on one atom in a supercell of 96 atoms, and the valence electrons relaxed (ΔSCF). Our own script subtracts the reference crystal's result", "program": "VASP 6.6.1", "known_error": "Our only tests on magnets were ten lines of Fe, Co, Ni, NiO, Co₃Sn₂S₂, CuBi₂O₄ and VN (to which r²SCAN gives moments), of which divalent Cu's lay 1.5 eV below the measured one, and the others from 0.7 below to 0.4 above, while in ionic oxides without moments most lines were about 1 eV too high."}, "notes": ["A positive shift is a higher binding energy than the reference's. The initial-state part is from the level's depth in the ground state, and the screening part is positive where the hole is screened less well than in the reference. Satellites, vibrations and surfaces are left out.", "The level's depth is from the crystal's own cell, and the screening part from two runs of the supercell with the same settings, with the hole and without. There the hole's atom is a species of its own, and the others may have softer PAW files.", "The reference was calculated at its structure as relaxed in r²SCAN.", "The remaining notes are on the crystal's structure and ground state.", "r²SCAN puts the magnetic metals Cr, Fe and Co too low in energy beside many of their compounds, so one that has been made can seem unstable, most of all where that element is among its competing phases.", "r²SCAN can give a metal moments that are too large, or that the real one lacks, and can choose the wrong order."], "caution": "Some of these results are doubtful; see the notes after them.", "structure": {"cell": {"a": 5.048, "b": 7.787, "c": 17.048}, "sites": [["Hf", "4i", 0, 0, 0.1418], ["Hf", "8l", 0, 0.261, 0.4056], ["Fe", "4g", 0, 0.2535, 0], ["Fe", "8k", 0.25, 0.25, 0.25], ["Si", "4e", 0.2566, 0, 0], ["Si", "4f", 0.2599, 0.5, 0], ["Si", "4i", 0, 0, 0.3001], ["Si", "4j", 0.5, 0, 0.2114], ["Si", "8l", 0, 0.3506, 0.1358]], "relaxed_in": "r²SCAN", "starting_structure": "a calculated one from the Materials Project"}, "values": {"binding_energy_shift_eV": null, "counted_from": "the Fermi level", "reference_counted_from": "the Fermi level"}, "ground_state": {"method": "r²SCAN", "program": "our DFT code", "energy_above_hull_meV_per_atom": 2, "magnetic_order": "antiferromagnetic", "kind_of_order_is_decided_in_this_method": false}, "notes_on_the_results": {"notes": ["Without any hole, VASP's electrons ended with other moments or a much narrower gap, and so not in the crystal's own state. These numbers are that other state's, and aren't counted as this crystal's values.", "These are the figures that aren't counted. Fe1: 707.07 eV, which is 0.27 higher than in LaFePO: +0.28 from the level's depth in the ground state, and −0.01 from the screening of the hole. Fe2: 707.17 eV, which is 0.37 higher than in LaFePO: +0.56 from the level's depth in the ground state, and −0.19 from the screening of the hole. Their mean over the atoms is 707.14 eV, which is 0.34 higher than in LaFePO: +0.47 from the level's depth in the ground state, and −0.13 from the screening of the hole.", "The spins were started in the crystal's antiferromagnetic order. The reference, LaFePO, is calculated with no moments allowed, so any shift includes what the moments themselves do. The calculated moment on Fe, if it is real, would split the line into a multiplet. That is left out, since the level is averaged over both spins, so a spectrum's tallest peak may lie elsewhere. The hole changes its atom's valence moment from 1.2 to 0.5 μB at Fe1 and from 1.8 to 0.2 μB at Fe2. A real line then has satellites, and this is the energy of its best screened part.", "The remaining notes are on the crystal's structure and ground state.", "The magnetic order is undecided, since the lowest states are too close to rank with confidence."]}, "run_times": {"this_property": ["VASP, r²SCAN ground state with its core levels, 2 runs: 13 min (8 atoms, 648 k-points) and 7.2 h (48 atoms, 140 k-points, spin-polarised) on 16 vCPUs (AMD EPYC).", "VASP, r²SCAN ΔSCF core-level binding energy from a ground state and a core-hole run, 3 runs: from 51 min (64 atoms, 3×3×3 k-mesh) to 3.9 h (96 atoms, 18 k-points, spin-polarised) on 16 vCPUs, summing to 7.3 h.", "Together these used 236 vCPU-hours.", "Its runs, timed or not, include those on its reference."]}}